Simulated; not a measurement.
{"formula": "Sr4ZrTi3O12", "space_group": "Pmmm", "property": "spin–orbit splittings at the band edges", "method": {"name": "r²SCAN with spin–orbit coupling", "program": "dft", "known_error": "In our tests on 11 semiconductors with no atom heavier than tellurium, r²SCAN's split-off energies were typically 5% under the measured ones (in Carrier and Wei, arXiv:cond-mat/0403409), while its gaps are usually too narrow, and its spin splittings have had only one test against measurement (Sakano et al., arXiv:1205.3005)."}, "notes": ["The bands, and so the gap, were made self-consistent with spin–orbit coupling, with no atom moved.", "The crystal has an inversion, which with time reversal keeps every level twofold, so no band's spins are split.", "Coordinates of k are in the reciprocal axes of the conventional cell.", "The remaining notes are on the crystal's structure and ground state.", "The gap in r²SCAN is typically 20 to 30% too narrow, by our tests."], "values": {"r²SCAN_gap_without_the_coupling_eV": 2.47, "r²SCAN_gap_with_the_coupling_eV": 2.46, "valence_top_at": "zone-boundary point k = (0.5, 0, 0)", "conduction_bottom_at": "Γ", "valence_spin_splitting_meV": 0, "valence_spin_splitting_coefficient_α_eV_Å": 0, "conduction_spin_splitting_meV": 0, "conduction_spin_splitting_coefficient_α_eV_Å": 0}, "structure": {"cell": {"a": 3.988, "b": 5.601, "c": 11.208}, "sites": [["Sr", "1a", 0, 0, 0], ["Sr", "1c", 0, 0, 0.5], ["Sr", "2r", 0, 0.5, 0.2606], ["Zr", "1f", 0.5, 0.5, 0], ["Ti", "1h", 0.5, 0.5, 0.5], ["Ti", "2s", 0.5, 0, 0.2549], ["O", "1e", 0, 0.5, 0], ["O", "1g", 0, 0.5, 0.5], ["O", "2q", 0, 0, 0.2584], ["O", "4v", 0.5, 0.2395, 0.1314], ["O", "4v", 0.5, 0.2527, 0.3773]], "relaxed_in": "r²SCAN", "starting_structure": "a calculated one from the Materials Project"}, "ground_state": {"method": "r²SCAN", "program": "dft", "energy_above_hull_meV_per_atom": 26, "magnetic_order": "none"}, "notes_on_the_results": {"notes": ["Without the coupling, the valence edge at the zone-boundary point k = (0.5, 0, 0) has three levels within 44 meV. With it, the second pair of levels there lies 26 meV lower than the first, and the third 49 meV lower. The closest fit to one threefold level has a split-off energy of 18 meV. That doesn't count as a value, since unrelated levels can fit so small an energy by chance.", "Without the coupling, the conduction edge at Γ has three levels within 12 meV. With it, the second pair of levels there lies 7.1 meV higher than the first, and the third 38 meV higher. The closest fit to one threefold level has a split-off energy of 33 meV, with the reverse of the coupling's sign in p orbitals. That doesn't count as a value, since unrelated levels can fit so small an energy by chance."]}, "run_times": {"this_property": ["r²SCAN+SOC single point with band energies (20 atoms, 32 k-points, with a search for the band edges over many further k-points): 25 s on 16 vCPUs (AMD EPYC)."]}}